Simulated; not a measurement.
{"formula": "AlPS4", "space_group": "P222", "property": "Seebeck coefficient against doping and temperature", "of": {"carriers": "holes"}, "method": {"name": "Boltzmann equation at a constant relaxation time, on HSE06's bands with spin–orbit coupling, as our own script fitted them to its levels and r²SCAN's", "program": "The DFT code and BoltzTraP2 26.3.1", "known_error": "In our only tests with gaps over 1 eV in r²SCAN, on three oxides and TiCoSb, whose gaps reach 2.2 eV, it fell short of all 14 measured coefficients, typically by a third. Our checks add no k-points between the lines that a note describes, so a value can occasionally be off by several times what they show, above all where many bands cross near an edge, as in a supercell."}, "notes": ["Each mass is that of one parabolic band with as many holes and the same conductivity or Seebeck coefficient.", "The values without an axis are for grains of all orientations side by side.", "While one sign of carrier conducts, the coefficient depends on how the relaxation time changes with energy, and not on its length. The second set of values has scattering in proportion to the density of states, which in doped crystals missed measurements by more, nearly always falling short, and sometimes had the wrong sign.", "The highest power factor is sought among the dopings of 10¹⁷ to 10²¹ per cm³ that give the coefficient the carriers' own sign, and leave the Fermi level within 0.5 eV of the gap.", "Doping only moves the Fermi level in the static crystal's bands, which is crude at 10²¹ per cm³. Phonon drag and polarons are left out, and whether the crystal can be so doped or so heated isn't calculated.", "The remaining notes are on the crystal's structure and ground state.", "A real form can lie above another if it is made at high pressure or temperature. DFT can also misrank two forms, as r²SCAN puts rutile above anatase, and hcp Co above bcc.", "The gap in r²SCAN+rVV10 is typically 20 to 30% too narrow, by our tests."], "caution": "The crystal's structure or ground state is in some doubt; see the notes after the results.", "structure": {"cell": {"a": 5.639, "b": 5.643, "c": 9.51}, "sites": [["Al", "1a", 0, 0, 0], ["Al", "1f", 0.5, 0, 0.5], ["P", "1b", 0.5, 0, 0], ["P", "1h", 0.5, 0.5, 0.5], ["S", "4u", 0.275, 0.2076, 0.8816], ["S", "4u", 0.2889, 0.2761, 0.3838]], "relaxed_in": "r²SCAN+rVV10", "starting_structure": "a measured one from the Crystallography Open Database"}, "values": {"net_doping_per_cm3": [1e+18, 1e+19, 1e+20, 1e+21], "seebeck_coefficient_microvolt_per_K": {"300 K": [565, 368, 183, 53], "600 K": [658, 460, 266, 101], "900 K": [708, 510, 313, 130]}, "seebeck_coefficient_with_scattering_by_density_of_states_microvolt_per_K": {"300 K": [506, 309, 130, 13], "600 K": [600, 402, 210, 46], "900 K": [651, 453, 257, 77]}, "seebeck_coefficient_by_axis_microvolt_per_K": {"a": {"300 K": [572, 376, 191, 58], "600 K": [668, 470, 276, 106], "900 K": [715, 517, 320, 133]}, "b": {"300 K": [574, 377, 191, 48], "600 K": [662, 464, 269, 97], "900 K": [709, 510, 314, 128]}, "c": {"300 K": [519, 321, 126, 3], "600 K": [586, 388, 191, 41], "900 K": [640, 442, 246, 84]}}, "conductivity_over_relaxation_time_1e18_per_ohm_m_s": {"300 K": [0.015, 0.15, 1.4, 11], "600 K": [0.013, 0.13, 1.2, 9.6], "900 K": [0.01, 0.1, 1.0, 8.3]}, "conductivity_over_relaxation_time_by_axis_1e18_per_ohm_m_s": {"a": {"300 K": [0.024, 0.24, 2.3, 19], "600 K": [0.021, 0.21, 2.1, 18], "900 K": [0.018, 0.18, 1.8, 15]}, "b": {"300 K": [0.015, 0.15, 1.5, 11], "600 K": [0.013, 0.13, 1.3, 10], "900 K": [0.011, 0.11, 1.1, 8.7]}, "c": {"300 K": [0.0069, 0.068, 0.55, 0.99], "600 K": [0.0035, 0.034, 0.3, 1.1], "900 K": [0.002, 0.02, 0.18, 0.94]}}, "fermi_level_below_the_valence_band_top_eV": {"300 K": [-0.11, -0.04, 0.03, 0.17], "600 K": [-0.27, -0.15, -0.03, 0.15], "900 K": [-0.47, -0.29, -0.1, 0.12]}, "conductivity_mass_in_electron_masses": {"300 K": [1.8, 1.8, 1.9, 2.7], "600 K": [2.2, 2.3, 2.3, 2.9], "900 K": [2.7, 2.7, 2.8, 3.4]}, "seebeck_mass_in_electron_masses": {"300 K": [1.7, 1.7, 1.8, 1.8], "600 K": [1.8, 1.8, 1.8, 1.8], "900 K": [1.8, 1.8, 1.8, 1.7]}, "highest_power_factor_over_relaxation_time_1e10_W_per_m_K2_s": {"300 K": 5.0, "600 K": 11, "900 K": 15}, "doping_at_that_power_factor_per_cm3": {"300 K": 2e+20, "600 K": 4e+20, "900 K": 5e+20}, "seebeck_coefficient_at_that_power_factor_microvolt_per_K": {"300 K": 148, "600 K": 160, "900 K": 176}, "gap_of_these_bands_eV": 3.67}, "ground_state": {"method": "r²SCAN+rVV10", "program": "dft", "energy_above_hull_meV_per_atom": 23, "magnetic_order": "none"}, "notes_on_the_results": {"notes": ["The bands are r²SCAN's, corrected by a fit to HSE06's own levels at 56 k-points. Near the edges the fit misses a point that is left out of it by about 3 meV, on average.", "The bands have a gap of 3.67 eV, against a gap of 2.89 eV in r²SCAN with spin–orbit coupling.", "Within 0.3 eV of their top, the valence bands have maxima at the zone-boundary point k = (0.5, 0, 0) (one valley) and at the zone-boundary point k = (0, 0.5, 0) (one valley, 0.20 eV lower). Here k is in the reciprocal axes of the conventional cell. Valleys with a barrier of under 15 meV between them count as one. Where two bands cross, the interpolation can make the crossing look like a valley.", "The sums count the calculated bands' states within 1.2 eV of the band edges, with BoltzTraP2's limit on the Fermi function's argument (fd._FD_XMAX) set to 60. For the second set, our script finds the mean squared velocity at each energy in bins of 0.005 meV, on up to eight randomly shifted k-meshes.", "BoltzTraP2 interpolated the bands from 368 k-points that symmetry leaves distinct, and misses further points near the edges by about 1 meV. The crystal's lattice planes lie up to 9.5 Å apart, so each k-point near a band edge was put on a line of 12 across the zone, at right angles to those planes. As a check, the sums were repeated with lines of half as many, and with a Fourier series that is smoother from one line to the next, each time with other random shifts. That changes the given tables of Seebeck coefficients and conductivities by 2% or less, with a coefficient's size taken as at least 86 μV/K and at most 500.", "The remaining notes are on the crystal's structure and ground state.", "Its volume ends 5% larger than in the measured structure from which it began, which is beyond the usual error.", "The crystal lies 23 meV per atom above another structure of this formula, one built by analogy with a form of GaPS₄, in space group P2_1/c."]}, "run_times": {"this_property": ["r²SCAN single point, 2 runs (12 atoms): 9 s (36 k-points) and 13 s (120 k-points) on 4 vCPUs (AMD EPYC).", "r²SCAN single point with band energies (12 atoms, 36 k-points, bands at 74 k-points): 8 s on 16 vCPUs (AMD EPYC).", "r²SCAN single point with band energies (12 atoms, 36 k-points, bands at 22 k-points): 13 s on 4 vCPUs (AMD EPYC).", "r²SCAN+SOC single point with band energies, 6 runs (12 atoms, 36 k-points): from 7 s (bands at 10 k-points) to 35 s (bands at 129 k-points) on 16 vCPUs (AMD EPYC), summing to 83 s.", "Gaussian-process model of a hybrid's correction to the bands, 3 runs: 1 to 3 s each on 4 vCPUs (Intel Xeon), summing to 6 s.", "HSE06+SOC single point with band energies, 2 runs (12 atoms, 18 k-points, light settings): 95 s (bands at 20 k-points) and 2.5 min (bands at 28 k-points) on 16 vCPUs (AMD EPYC).", "r²SCAN+SOC single point with band energies, 2 runs (12 atoms, 36 k-points): 2.4 min (bands at 112 k-points) and 2.8 min (bands at 111 k-points) on 16 vCPUs (Intel Xeon).", "BoltzTraP2, band interpolation and Boltzmann transport, 3 runs (12 atoms, 24 bands): from 27 s (368 irreducible k-points) to 39 s (208 irreducible k-points) on 4 vCPUs (AMD EPYC), summing to 1.7 min.", "BoltzTraP2, band interpolation and search for valleys (12 atoms, 24 bands, 151 irreducible k-points): 3 s on 4 vCPUs (AMD EPYC).", "Together these used 3.1 vCPU-hours."]}}